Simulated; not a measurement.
{"formula": "C12H13FO4", "space_group": "P2_1", "property": "Bader charges", "method": {"name": "r²SCAN+rVV10, with Bader's analysis of the density", "program": "our DFT code", "known_error": "In our tests on over 100 crystals, our DFT code's and VASP's mean charges of an element differed by 0.01 e in the median, and by about 0.3 e at most, in perchlorates, where our DFT code's match a calculation with all the electrons."}, "notes": ["Sites are numbered by element in the order of the structure's list, and are given only where an element's atoms differ by 0.05 e or more.", "A Bader charge is not an oxidation state: in a salt it's usually smaller, and in an alloy it also counts how the atoms share the space.", "Our own script averages the atoms' charges, and gives any maximum of the density on a bond between two like atoms of a non-metal or metalloid to those atoms.", "The remaining notes are on the crystal's structure and ground state.", "In a crystal of molecules, the gap in r²SCAN+rVV10 was typically 35 to 45% narrower than by G₀W₀ in our tests."], "values": {"mean_charges_e": {"C": 0.33, "H": 0.11, "O": -1.19, "F": -0.69}, "charges_of_unlike_sites_e": {"C1": -0.03, "C2": -0.01, "C3": 1.65, "C4": 0.43, "C5": 1.0, "C6": 0.58, "C7": -0.03, "C8": -0.03, "C9": 0.02, "C10": -0.02, "C11": 0.0, "C12": 0.46, "H1": 0.03, "H2": 0.06, "H3": 0.06, "H4": 0.05, "H5": 0.08, "H6": 0.09, "H7": 0.01, "H8": 0.05, "H9": 0.05, "H10": 0.08, "H11": 0.11, "H12": 0.12, "H13": 0.63, "O1": -1.15, "O2": -1.2, "O3": -1.25, "O4": -1.17}, "mean_basin_volumes_Å3": {"C": 8.8, "H": 5.9, "O": 16.3, "F": 16.9}}, "structure": {"cell": {"a": 4.92, "b": 10.315, "c": 10.845, "beta": 102.5}, "sites": [["C", "2a", 0.014, 0, 0.4333], ["C", "2a", 0.0368, 0.3051, 0.9617], ["C", "2a", 0.0542, 0.5895, 0.7873], ["C", "2a", 0.1126, 0.7023, 0.9808], ["C", "2a", 0.1566, 0.6022, 0.5198], ["C", "2a", 0.155, 0.0539, 0.3336], ["C", "2a", 0.2846, 0.4482, 0.3602], ["C", "2a", 0.2974, 0.5711, 0.4158], ["C", "2a", 0.4293, 0.4228, 0.2662], ["C", "2a", 0.4538, 0.669, 0.3748], ["C", "2a", 0.4035, 0.1457, 0.7198], ["C", "2a", 0.4186, 0.0224, 0.7718], ["H", "2a", -0.0577, 0.8938, -0.0175], ["H", "2a", -0.0813, 0.3275, 0.8668], ["H", "2a", 0.12, 0.4181, 0.6045], ["H", "2a", 0.1416, 0.6133, 0.0366], ["H", "2a", 0.1713, 0.9602, 0.5109], ["H", "2a", 0.1616, 0.3714, 0.3895], ["H", "2a", 0.2442, 0.2724, -0.0447], ["H", "2a", 0.2727, 0.1416, 0.3685], ["H", "2a", 0.3154, 0.7347, 0.9677], ["H", "2a", 0.2819, 0.2205, 0.7529], ["H", "2a", 0.4254, 0.328, 0.2232], ["H", "2a", 0.4587, 0.7643, 0.417], ["H", "2a", 0.461, 0.9946, 0.2556], ["O", "2a", 0.0575, 0.1708, 0.1429], ["O", "2a", 0.1802, 0.7101, 0.5687], ["O", "2a", 0.2868, 0.5443, 0.8219], ["O", "2a", 0.3332, 0.9567, 0.3036], ["F", "2a", 0.2806, 0.9986, 0.8639]], "relaxed_in": "r²SCAN+rVV10", "starting_structure": "a measured one from the Crystallography Open Database"}, "ground_state": {"method": "r²SCAN+rVV10", "program": "our DFT code", "energy_above_hull_meV_per_atom": 211, "magnetic_order": "none"}, "notes_on_the_results": {"notes": ["The remaining notes are on the crystal's structure and ground state.", "Its volume ends 11% smaller than in the measured structure from which it began. The calculation leaves out thermal and zero-point expansion."]}, "run_times": {"this_property": ["Our DFT code, r²SCAN+rVV10 single point with Bader charges (60 atoms, 72 k-points): 48 s on 16 vCPUs (Intel Xeon)."]}}